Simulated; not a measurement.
{"formula": "BiIrS", "space_group": "Pca2_1", "property": "band gap under pressure", "method": {"name": "r²SCAN, from cells of slightly less and more volume with the shape and atoms relaxed, at 0 K", "program": "dft", "known_error": "In our tests of r²SCAN on nine mostly stiff crystals without moments, the gap's dE/d ln V was on average 1.0 eV from the measured one and its dE/dP 7 meV per GPa, though a soft crystal's error per GPa can be many times that."}, "notes": ["The slopes leave out spin–orbit coupling, which can change them."], "caution": "Some of these results are doubtful; see the notes after them.", "structure": {"cell": {"a": 6.198, "b": 6.178, "c": 6.202}, "sites": [["Bi", "4a", 0.1243, 0.1339, 0], ["Ir", "4a", 0.0189, 0.7222, 0.1188], ["S", "4a", 0.1194, 0.6218, 0.7451]], "relaxed_in": "r²SCAN", "starting_structure": "a calculated one from the Alexandria database"}, "values": {"gap_slope_with_pressure_meV_per_GPa": -6.7, "gap_slope_with_log_volume_eV": 0.93, "least_direct_gap_slope_with_log_volume_eV": 0.04, "hydrostatic_bulk_modulus_GPa": 139}, "ground_state": {"method": "r²SCAN", "program": "dft", "energy_above_hull_meV_per_atom": 18, "band_gap_eV": 0.83, "band_gap_with_spin_orbit_eV": 0.77, "magnetic_order": "none"}, "notes_on_the_results": {"notes": ["With 2% less and more volume (steps of 0.02 in ln V), and the shape and atoms relaxed, the pressure changes by +2.92 and −2.64 GPa, which is a bulk modulus of 139 GPa. Each 1% of volume changes a by 0.33%, b by 0.32% and c by 0.35%.", "The r²SCAN gap changes by −20 meV when squeezed and by +17 meV when stretched, so dE/d ln V is 0.93 eV and dE/dP is −6.7 meV per GPa.", "The least direct gap changes by −2 meV when squeezed and by 0 meV when stretched, so its dE/d ln V is 0.04 eV and its dE/dP is −0.3 meV per GPa. The two sides differ, so that slope is rough.", "A slope of under 1 eV in the volume is within the method's error, so even its sign is unsure.", "The remaining notes are on the crystal's structure and ground state.", "The crystal lies 18 meV per atom above another structure of this formula, one from the Materials Project in space group P2_13.", "Spin–orbit coupling narrows the gap in r²SCAN little, if at all. In our tests on such compounds of Pb, Bi or Po, that gap was typically 20 to 30% narrower than HSE06's, which may itself be too wide."]}, "run_times": {"this_property": ["r²SCAN relaxation in a fixed cell, 6 runs (12 atoms, 150 k-points): from 11 s (1 step) to 20 s (4 steps) on 16 vCPUs (AMD EPYC), summing to 1.7 min.", "r²SCAN single point with band energies, 3 runs (12 atoms, 96 k-points, bands at 45 k-points): 27 to 30 s each on 4 vCPUs (AMD EPYC), summing to 87 s.", "Together these used 34 vCPU-minutes."]}}